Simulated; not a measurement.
{"formula": "Cs3PbCd2Br9", "space_group": "P-3m1", "property": "refractive index and optical absorption", "method": {"name": "r²SCAN+rVV10 by independent particles, moved to HSE06's gap, without excitons, local fields, phonons or spin–orbit coupling", "program": "dft", "known_error": "In our tests on 54 crystals with direct gaps over 1.2 eV, it missed the refractive index measured below the gap by 3% on average, while Abbe numbers were about a quarter too high, and absorption near the edge was often only half the measured."}, "notes": ["If p, d or f levels of Pb form a band edge, spin–orbit coupling mixes them, which can brighten a weak or forbidden transition, though not one that parity forbids, and can shrink the spread between polarisations.", "The onsets share the error of HSE06's gap. In our tests on 31 oxides and halides of Zn, Cd, Ga, In, Ge, Sn or Sb, HSE06's gap was nearly always narrower than the measured one, by 0.55 eV on average.", "In our tests on five halides of Tl or Pb, HSE06's gap with the coupling was 0.4 to 1.0 eV narrower than the measured one.", "The remaining notes are on the crystal's structure and ground state.", "With spin–orbit coupling a gap in r²SCAN+rVV10 is usually too narrow, so it needn't be nearer the real one than the gap without."], "caution": "Some of these results are doubtful; see the notes after them.", "structure": {"cell": {"a": 7.935, "c": 9.747}, "sites": [["Cs", "1a", 0, 0, 0], ["Cs", "2d", "1/3", "2/3", 0.3298], ["Pb", "1b", 0, 0, 0.5], ["Cd", "2d", "1/3", "2/3", 0.8428], ["Br", "3e", 0.5, 0, 0], ["Br", "6i", 0.1727, 0.8273, 0.6767]], "relaxed_in": "r²SCAN+rVV10", "starting_structure": "a calculated one from the Alexandria database"}, "values": {"refractive_index_at_long_wavelengths": 1.96, "electronic_permittivity": 3.85, "refractive_index_at_589_nm": 2.05, "refractive_index_at_589_nm_by_polarisation": {"across c": 2.05, "along c": 2.06}, "birefringence_at_long_wavelengths": 0.008, "birefringence_at_589_nm": 0.012, "abbe_number": null, "onset_of_direct_absorption_at_1_per_μm_eV": 3.35, "onset_above_band_gap_eV": 1.15, "onset_of_direct_absorption_at_10_per_μm_eV": 3.6, "direct_absorption_at_589_nm_per_μm": 0, "efficiency_of_an_ideal_solar_cell_0.5_μm_thick_by_direct_absorption_percent": 1.2}, "ground_state": {"method": "r²SCAN+rVV10", "program": "dft", "energy_above_hull_meV_per_atom": 19, "magnetic_order": "none"}, "notes_on_the_results": {"notes": ["Every transition is moved up by 0.59 eV, which makes the least direct gap 3.15 eV, as in HSE06. The band gap in HSE06 is 2.20 eV, and without phonons nothing is absorbed between the two.", "The transition across r²SCAN+rVV10's least direct gap, at A, is weak: its Kane energy 2|p|²/m is 0.05 eV, as a mean over polarisations (0.07 across c and 0.00 along c). That is summed over the 3 transitions within about 0.03 eV of the lowest. The first transition at that point whose mean Kane energy is 1 eV or more lies 0.21 eV higher.", "Some polarisation reaches 1 per μm at 3.33 eV, and at 3.54 eV all of them do, a spread of 0.21 eV. By axis, it is first reached at 3.54 eV across c and 3.33 eV along c.", "Up to 10 eV, the mean ε₂, smoothed by 0.1 eV, has 5 peaks, of which the lowest in energy and the most prominent are 3.7 at 3.8 eV, 2.3 at 4.5 eV, 3.9 at 5.7 eV and 4.3 at 8.3 eV.", "The mean index rises by 0.0791 from 656 to 486 nm, for an Abbe number of 13.3, which doesn't count, since with phonons the crystal would absorb some of that light across its indirect gap.", "Sunlight (AM1.5G) offers 10.6 mA/cm² above the band gap of 2.20 eV, of which a film 500 nm thick on a mirror, with no reflection at its front, absorbs 0.7 by direct transitions. With only the radiative loss of a perfect absorber with that gap, a film's efficiency would be 1.2%. With so indirect a gap a real film also absorbs with a phonon's help, as silicon does, and could be far more efficient.", "Spin–orbit coupling, which is left out, narrows the least direct gap by 0.27 eV, and may move the onsets by as much.", "The remaining notes are on the crystal's structure and ground state.", "Spin–orbit coupling narrows the gap in r²SCAN+rVV10 little, if at all. In our tests on such compounds of Pb, Bi or Po, that gap was typically 20 to 30% narrower than HSE06's, which may itself be too wide."]}, "run_times": {"this_property": ["HSE06 single point with band energies (15 atoms, 18 k-points, bands at 3 k-points): 33 s on 16 vCPUs (Intel Xeon).", "r²SCAN+rVV10 single point with independent-particle optics (15 atoms, 36 k-points, 163 bands, k·p interpolation between the k-points): 1.9 min on 4 vCPUs (Intel Xeon).", "r²SCAN+rVV10 single point with independent-particle optics (15 atoms, 36 k-points, 1 k-point for the optics, 37 empty bands): 72 s on 4 vCPUs (Intel Xeon).", "Together these used 21 vCPU-minutes."]}}